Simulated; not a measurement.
{"formula": "HfAu3", "space_group": "Pmmn", "property": "surface energy and work function", "of": {"face": "(0 2 1)", "termination": "HfAu3, with HfAu3 at 0.83 Å beneath it as cut"}, "method": {"name": "r²SCAN on a slab", "program": "dft", "known_error": "In our r²SCAN tests, work functions were 0.2 eV too low on average and up to 0.7 (37 faces of 16 crystals), and five elements' mean surface energies within 21% of measurement; compounds' are untested."}, "notes": ["The surface stress is rough: in our test on one face of a metal, it went from 0.8 to 1.9 N/m with the mesh and the thickness.", "The cut breaks 21.5 Au–Au (2.85 to 3.06 Å) and 21.5 Hf–Au (2.88 to 3.03 Å) bonds per nm², for the two new faces together.", "The slab is bare and stoichiometric. A learned potential (PET-OMat) chose its cut and starting positions, from which r²SCAN relaxed it. A reconstruction may have been missed, and no other thickness was tried.", "The values leave out spin–orbit coupling."], "values": {"surface_energy_J_per_m2": 1.18, "work_function_eV": 4.63, "tensile_surface_stress_averaged_over_directions_N_per_m": 1.8, "outer_atoms_move_out_from_slab_middle_A": {"Au": -0.08, "Hf": -0.37}}, "structure": {"origin_choice": 2, "cell": {"a": 4.825, "b": 6.06, "c": 4.915}, "sites": [["Hf", "2a", 0.25, 0.25, 0.1605], ["Au", "2b", 0.25, 0.75, 0.1558], ["Au", "4e", 0.25, 0.5021, 0.6633]], "relaxed_in": "r²SCAN", "starting_structure": "a calculated one from the Materials Project", "slab": {"atoms": 32, "thickness_A": 10.3, "surface_cell": {"a": 4.82, "b": 11.55, "gamma": 90.0}}}, "ground_state": {"method": "r²SCAN", "program": "dft", "energy_above_hull_meV_per_atom": 0, "magnetic_order": "none"}, "run_times": {"this_property": ["The learned potential PET-OMat, first guess at the structure, which DFT may not use (8 atoms): 8 s on 4 vCPUs (Intel Xeon).", "The learned potential PET-OMat, screening and relaxations of candidate slabs, 3 runs (at most 112 atoms): from 35 s (1 face) to 2.5 min (13 faces) on 16 vCPUs (AMD EPYC), summing to 3.8 min.", "r²SCAN relaxation in a fixed cell (32 atoms, 32 k-points, cell with vacuum, 5 steps): 3.2 min on 16 vCPUs (AMD EPYC).", "r²SCAN single point, 3 runs: from 46 s (8 atoms, 1,512 k-points) to 7.3 min (32 atoms, 60 k-points, cell with vacuum) on 4 vCPUs (AMD EPYC), summing to 9.1 min.", "r²SCAN relaxation in a fixed cell, 2 runs (cell with vacuum): 37 s (24 atoms, 64 k-points, 5 steps) and 2.0 min (48 atoms, 32 k-points, 6 steps) on 16 vCPUs.", "r²SCAN relaxation in a fixed cell (24 atoms, 48 k-points, cell with vacuum, 4 steps): 7.8 min on 4 vCPUs (AMD EPYC 7571).", "r²SCAN single point, 4 runs: from 29 s (8 atoms, 1,452 k-points) to 2.4 min (48 atoms, 72 k-points, cell with vacuum) on 16 vCPUs (Intel Xeon), summing to 5.0 min.", "r²SCAN single point (24 atoms, 108 k-points, cell with vacuum): 3.0 min on 4 vCPUs (Intel Xeon Platinum 8175M).", "Together these used 5.2 vCPU-hours.", "These runs were for 4 cuts of its faces together."]}}